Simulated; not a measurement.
{"formula": "Cs2GeSe3", "space_group": "C2/m", "property": "orbital make-up of the electronic states", "method": {"name": "r²SCAN+rVV10, with Löwdin's projections of the states", "program": "our DFT code", "known_error": "In our tests on 61 crystals, our DFT code and VASP agreed within 0.05 eV on a centre and 1 point on a share nine times in ten, but another choice of orbitals often changes a share by 10 to 60% of itself, and typically moves a centre by 0.1 eV, or by 0.3 for an early metal's d and 0.7 for a metal's p."}, "notes": ["Our DFT code projects the states on free atoms' orbitals, made orthogonal by Löwdin's method, and our own script averages over energy, so counts and shares are approximate.", "A shell's centre is the mean energy of the middle 80% of its filled states, over all its element's atoms, and its marks are the means around their 10% and 90% points. Its count includes its share of the bonds, so a formally empty shell has one too.", "Energies are from the valence-band top, and states are counted down to −17 eV. A shell may have gaps between its marks, so its centre is a mean and needn't be a level. Weight in a distant band can pull a mark far out, and the centre too.", "The shares of the highest filled and the lowest empty state are means over any states that are degenerate with them. Those within 0.3 eV can differ, since a flatter band nearby can outweigh that state.", "The rest of the states lies in shells that aren't named, such as most elements' outer s, or in no orbital, as between the atoms. Most metals' empty p shells aren't projected on, so their neighbours' counts and shares take in part of that weight.", "The empty d shell of Cs isn't projected on, so the other atoms' shares take in part of that weight.", "These states are calculated without spin–orbit coupling, which would split Cs 5p and Se 4p.", "The remaining notes are on the crystal's structure and ground state.", "The gap in r²SCAN+rVV10 is typically 20 to 30% too narrow, by our tests."], "caution": "The crystal's structure or ground state is in some doubt; see the notes after the results.", "structure": {"cell": {"a": 14.064, "b": 7.387, "c": 10.24, "beta": 123.51}, "sites": [["Cs", "4i", 0.0847, 0, 0.3615], ["Cs", "4i", 0.2992, 0, 0.1783], ["Ge", "4i", 0.3844, 0, 0.8168], ["Se", "4g", 0, 0.2584, 0], ["Se", "4i", 0.2052, 0, 0.7722], ["Se", "4i", 0.3941, 0, 0.6]], "relaxed_in": "r²SCAN+rVV10", "starting_structure": "a calculated one from the Open Quantum Materials Database"}, "values": {"filled_shells": {"Cs 5p": {"electrons_per_atom": 6.0, "centre_eV": -7.74, "lower_mark_eV": -8.0, "upper_mark_eV": -7.5}, "Ge 4s": {"electrons_per_atom": 1.3, "centre_eV": -9.09, "lower_mark_eV": -13.8, "upper_mark_eV": -6.5}, "Ge 4p": {"electrons_per_atom": 2.3, "centre_eV": null, "lower_mark_eV": null, "upper_mark_eV": -2.2}, "Se 4p": {"electrons_per_atom": 4.8, "centre_eV": -1.33, "lower_mark_eV": -4.6, "upper_mark_eV": -0.2}}, "shares_within_0.3_eV_of_the_valence_band_top_percent": {"Se 4p": 97, "the rest": 3}, "shares_within_0.3_eV_of_the_conduction_band_bottom_percent": {"Se 4p": 51, "Ge 4s": 28, "Ge 4p": 8, "the rest": 13}, "shares_of_the_highest_filled_state_percent": {"Se 4p": 98, "the rest": 2}, "shares_of_the_lowest_empty_state_percent": {"Se 4p": 44, "Ge 4s": 28, "Ge 4p": 10, "the rest": 19}}, "ground_state": {"method": "r²SCAN+rVV10", "program": "our DFT code", "energy_above_hull_meV_per_atom": 0, "magnetic_order": "none"}, "notes_on_the_results": {"notes": ["Part of Ge 4p lies far down, among the s bands, which pull its lower mark down to −12.1 eV, and can pull its centre too, which comes out at −5.05 eV, so neither is given as a value.", "The highest energy at which Cs 5p holds most of the states is −7.56 eV, and the next band begins 0.25 eV above that.", "The remaining notes are on the crystal's structure and ground state.", "The crystal's relaxation began in space group P-1 with 12 atoms in the primitive cell, and ended within 0.03 Å of the higher symmetry of space group C2/m.", "Learned potentials relaxed some other structures of this formula and put them higher, and DFT didn't calculate them, so one may still be lower."]}, "run_times": {"this_property": ["Our DFT code, r²SCAN+rVV10 single point with density of states (12 atoms, 48 k-points, 504-point k-mesh for the density of states): 99 s on 16 vCPUs (Intel Xeon)."]}}